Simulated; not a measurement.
{"formula": "Sc5Mg2RuIr2", "space_group": "P4/mbm", "property": "optical response and colour of a metal", "method": {"name": "r²SCAN", "program": "dft", "known_error": "In our tests on 21 metals, its reflectance near 633 nm missed the measured one by 4 percentage points in the median, but by 19 to 28 in copper, TiN and AuAl₂, and in an earlier test by 38 in VN."}, "notes": ["The spectrum is that of independent particles, without local fields or spin–orbit coupling. The free electrons' damping isn't calculated, but taken as 0.1 eV. The transitions between bands are smeared by 0.1 eV, and their lifetimes, which would smooth peaks and dips, are left out.", "A reflectance is a flat surface's at normal incidence, and the colour is that of its mirror reflection in daylight. They and ε are means over polarisations. The film is free-standing and has that mean ε, and the sunlight is AM1.5G. The sphere is far smaller than the wavelength, and a value for a range is a mean over photon energy. The dip is the lowest clear local minimum from 390 to 750 nm, and its place is only rough.", "The lowest plasmon is taken as the first energy at which ε₁ rises through zero with an ε₂ under 2, or under 5 if that zero is sharp. The strongest peak of energy loss can lie far higher. Over 8 eV ε₁ often grazes zero, so the plasmon can be many eV wide, and another zero could have counted. Its energy hasn't been tested against measurement."], "structure": {"cell": {"a": 11.133, "c": 3.255}, "sites": [["Sc", "2c", 0, 0.5, 0.5], ["Sc", "8j", 0.0587, 0.1922, 0.5], ["Mg", "4g", 0.1818, 0.6818, 0], ["Ru", "2a", 0, 0, 0], ["Ir", "4g", 0.3656, 0.8656, 0]], "relaxed_in": "r²SCAN", "starting_structure": "a calculated one from the Alexandria database"}, "values": {"unscreened_plasma_energy_of_free_electrons_eV": 2.44, "least_unscreened_plasma_energy_over_polarisations_eV": 1.8, "polarisation_of_plasmon_and_onset": "along c", "lowest_plasmon_eV": 11.99, "interband_onset_eV": null, "reflectance_percent": {"450 nm": 48, "550 nm": 52, "633 nm": 58, "650 nm": 59}, "permittivity_at_633_nm": {"ε1": -4.9, "ε2": 19}, "dip_in_reflectance": {"wavelength_nm": 420, "reflectance_percent": 47}, "interband_ε2": {"0.5 eV": 96, "0.75 eV": 61, "1 eV": 39, "1.25 eV": 26, "1.5 eV": 25, "2 eV": 18, "3 eV": 13, "5 eV": 9.1}, "plasmonic_quality_−ε1/ε2_at_633_nm": 0.26, "colour_CIELAB": {"L*": 78, "a*": 3, "b*": 5, "C*": 6}, "sunlight_absorbed_by_an_opaque_piece_percent": 41, "daylight_through_a_10_nm_film_percent": 28, "width_of_hyperbolic_range_eV": 0.0, "absorption_of_a_small_sphere_in_water_um2_per_um3": {"400 to 700 nm": 17, "700 to 1350 nm": 5.3}, "mean_interband_ε2_from_800_to_2500_nm": 46}, "ground_state": {"method": "r²SCAN", "program": "dft", "energy_above_hull_meV_per_atom": 116, "magnetic_order": "none"}, "notes_on_the_results": {"notes": ["The free electrons' plasma energy is 2.44 eV (1.8 across c and 3.4 along c). The plasmon is given for light polarised along c, where the crystal conducts best. That polarisation's ε₁ first rises through zero at 1.49 eV, but with an ε₂ of 17 that is too damped to count as a plasmon. The lowest zero that is sharp, or has little loss, is the plasmon at 11.99 eV.", "For light polarised along c, the ε₂ of the transitions between bands is already over 1 at 0.3 eV, the lowest energy that is looked at, so no onset is given. A clear window, in which it stays under 1 just above the plasmon, is looked for only where the plasmon lies under 5 eV.", "At 633 nm, depending on the polarisation, it reflects 60% across c and 55% along c, a contrast of 5 points.", "The absorption of a small sphere of it in water has no strong, clear peak between 0.5 and 5 eV, but rises to 58 μm² per μm³ by 5 eV. The sphere's plasmon needs ε₁ near −3.5 and a small ε₂.", "From 2.33 eV to 3.13 eV, ε₁ is negative for one polarisation and positive for another, and that is the widest of several such stretches. But to count as hyperbolic it has to be larger in size than ε₂ in both, and no such range is 0.05 eV wide. Within that stretch it comes nearest at 2.52 eV, where ε is −1.9 + 13i across c and 2.0 + 14i along c."]}, "run_times": {"this_property": ["r²SCAN single point with independent-particle optics (20 atoms, 144 k-points, 72-point k-mesh for the optics, 322 bands, k·p interpolation between the k-points): 6.0 min on 4 vCPUs (Intel Xeon)."]}}